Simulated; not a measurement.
{"formula": "W2MoSe4S2", "space_group": "P3m1", "property": "Seebeck coefficient against doping and temperature", "of": {"carriers": "electrons"}, "method": {"name": "Boltzmann equation at a constant relaxation time, on r²SCAN's bands with spin–orbit coupling and without rVV10", "program": "The DFT code and BoltzTraP2 26.3.1", "known_error": "In our tests on 18 doped crystals with gaps under 1 eV in r²SCAN, it missed 76 measured coefficients by 24 μV/K in the median, and nine in ten by under 100. Our checks add no k-points between the lines that a note describes, so a value can occasionally be off by several times what they show, above all where many bands cross near an edge, as in a supercell."}, "notes": ["The undoped values hang on the gap, and the coefficient above all on the assumption that electrons and holes have the same relaxation time. At 300 K they hold only for a perfect crystal, since a real one's defects can outnumber so few carriers.", "Each mass is that of one parabolic band with as many electrons and the same conductivity or Seebeck coefficient. Those are of the electrons alone, and count the undoped crystal's own among them.", "While one sign of carrier conducts, the coefficient depends on how the relaxation time changes with energy, and not on its length. The second set of values has scattering in proportion to the density of states, which in doped crystals missed measurements by more, nearly always falling short, and sometimes had the wrong sign.", "Doping only moves the Fermi level in the static crystal's bands, which is crude at 10²¹ per cm³. Phonon drag and polarons are left out, and whether the crystal can be so doped or so heated isn't calculated.", "The remaining notes are on the crystal's structure and ground state.", "With spin–orbit coupling a gap in r²SCAN+rVV10 is usually too narrow, so it needn't be nearer the real one than the gap without."], "caution": "Some of these results are doubtful; see the notes after them.", "values": {"net_doping_per_cm3": [1e+18, 1e+19, 1e+20, 1e+21], "seebeck_coefficient_microvolt_per_K": {"300 K": [-464, -266, -82, -38], "600 K": [-511, -329, -137, -65], "900 K": [-235, -354, -183, -87]}, "seebeck_coefficient_with_scattering_by_density_of_states_microvolt_per_K": {"300 K": [-446, -250, -73, 28], "600 K": [-496, -313, -119, 44], "900 K": [-282, -330, -147, 31]}, "seebeck_coefficient_by_axis_microvolt_per_K": {"a": {"300 K": [-464, -266, -82, -36], "600 K": [-511, -329, -137, -61], "900 K": [-237, -353, -182, -82]}, "c": {"300 K": [null, null, null, null], "600 K": [null, null, null, null], "900 K": [null, null, null, null]}}, "conductivity_over_relaxation_time_1e18_per_ohm_m_s": {"300 K": [0.061, 0.61, 5.8, 38], "600 K": [0.06, 0.58, 5.5, 36], "900 K": [0.17, 0.57, 5.2, 34]}, "conductivity_over_relaxation_time_by_axis_1e18_per_ohm_m_s": {"a": {"300 K": [0.091, 0.91, 8.8, 54], "600 K": [0.09, 0.87, 8.3, 52], "900 K": [0.26, 0.85, 7.7, 48]}, "c": {"300 K": [null, null, null, null], "600 K": [null, null, null, null], "900 K": [null, null, null, null]}}, "undoped_seebeck_coefficient_microvolt_per_K": {"300 K": -215, "600 K": -166, "900 K": -138}, "undoped_seebeck_coefficient_with_scattering_by_density_of_states_microvolt_per_K": {"300 K": -124, "600 K": -208, "900 K": -211}, "undoped_seebeck_coefficient_by_axis_microvolt_per_K": {"a": {"300 K": -217, "600 K": -169, "900 K": -140}, "c": {"300 K": 1429, "600 K": 694, "900 K": null}}, "undoped_conductivity_over_relaxation_time_1e18_per_ohm_m_s": {"300 K": 1.3e-05, "600 K": 0.013, "900 K": 0.15}, "undoped_conductivity_over_relaxation_time_by_axis_1e18_per_ohm_m_s": {"a": {"300 K": 2e-05, "600 K": 0.019, "900 K": 0.23}, "c": {"300 K": 5.4e-08, "600 K": 0.00014, "900 K": null}}, "undoped_carriers_of_each_sign_per_cm3": {"300 K": 130000000000000.0, "600 K": 1.3e+17, "900 K": 1.8e+18}, "fermi_level_above_the_conduction_band_bottom_eV": {"300 K": [-0.08, -0.02, 0.09, 0.46], "600 K": [-0.21, -0.08, 0.07, 0.43], "900 K": [-0.28, -0.17, 0.04, 0.4]}, "conductivity_mass_in_electron_masses": {"300 K": [0.46, 0.46, 0.48, 0.74], "600 K": [0.48, 0.49, 0.51, 0.77], "900 K": [0.52, 0.52, 0.55, 0.83]}, "seebeck_mass_in_electron_masses": {"300 K": [0.79, 0.77, 0.61, 1.3], "600 K": [0.65, 0.64, 0.58, 1.1], "900 K": [0.62, 0.61, 0.6, 1.0]}, "highest_power_factor_over_relaxation_time_1e10_W_per_m_K2_s": {"300 K": 5.6, "600 K": 15, "900 K": 25}, "doping_at_that_power_factor_per_cm3": {"300 K": 1e+21, "600 K": 1e+21, "900 K": 1e+21}, "seebeck_coefficient_at_that_power_factor_microvolt_per_K": {"300 K": -38, "600 K": -65, "900 K": -87}, "with_a_coefficient_of_at_least_100_microvolt_per_K": {"highest_power_factor_over_relaxation_time_1e10_W_per_m_K2_s": {"300 K": 5.5, "600 K": 11, "900 K": 19}, "doping_at_that_power_factor_per_cm3": {"300 K": 3e+19, "600 K": 7e+19, "900 K": 4e+20}, "seebeck_coefficient_at_that_power_factor_microvolt_per_K": {"300 K": -166, "600 K": -167, "900 K": -100}}, "gap_of_these_bands_eV": 0.63}, "structure": {"cell": {"a": 3.254, "c": 19.984}, "sites": [["W", "1a", 0, 0, 0], ["W", "1b", "1/3", "2/3", 0.32], ["Mo", "1a", 0, 0, 0.6505], ["Se", "1a", 0, 0, 0.2358], ["Se", "1a", 0, 0, 0.4042], ["Se", "1b", "1/3", "2/3", 0.5667], ["Se", "1b", "1/3", "2/3", 0.7344], ["S", "1b", "1/3", "2/3", 0.0768], ["S", "1b", "1/3", "2/3", 0.9232]], "relaxed_in": "r²SCAN+rVV10", "starting_structure": "a calculated one from the Alexandria database"}, "ground_state": {"method": "r²SCAN+rVV10", "program": "dft", "energy_above_hull_meV_per_atom": 21, "magnetic_order": "none"}, "notes_on_the_results": {"notes": ["The undoped crystal's own electrons and holes change the coefficient by 10 μV/K or more up to 10¹⁸ per cm³ at 600 K and up to 10¹⁹ at 900 K, and the second set's often at heavier doping and lower temperature too. Those values hang on the gap, and on giving electrons and holes the same relaxation time. r²SCAN usually makes a gap too narrow. HSE06 gives these bands a gap of 0.84 eV.", "The bands have a gap of 0.63 eV, against a gap of 0.77 eV without spin–orbit coupling.", "The sums count the calculated bands' states within 1.2 eV of the band edges, with BoltzTraP2's limit on the Fermi function's argument (fd._FD_XMAX) set to 60. For the second set, our script finds the mean squared velocity at each energy in bins of 0.005 meV, on up to eight randomly shifted k-meshes.", "BoltzTraP2 interpolated the bands from 268 k-points that symmetry leaves distinct, and misses further points near the edges by about 2 meV. The crystal's lattice planes lie up to 20.0 Å apart, so each k-point near a band edge was put on a line of 16 across the zone, at right angles to those planes. As a check, the sums were repeated with lines of half as many, and with a Fourier series that is smoother from one line to the next, each time with other random shifts. That changes the given tables of Seebeck coefficients and conductivities by 5% or less, with a coefficient's size taken as at least 86 μV/K and at most 500. Any that it changes by over 5%, or doesn't give, is null, as is an axis's coefficient wherever its conductivity is. So is any mass or power factor that rests on one, or itself changes by over 10%, or whose best doping isn't settled.", "The values without an axis are for grains of all orientations side by side. It can conduct under 5% as well along c as it does at best, so the coefficient there is of little use, and a few carriers of the other sign can set it.", "The highest power factor is sought among the dopings of 10¹⁷ to 10²¹ per cm³ that give the coefficient the carriers' own sign, and leave the Fermi level within 0.5 eV of the gap. At 300, 600 and 900 K it is still rising at one of those limits. At 300, 600 and 900 K its coefficient is under 100 μV/K in size, so the carriers' own conduction of heat would leave a poor thermoelectric.", "The remaining notes are on the crystal's structure and ground state.", "At its size, the gap in r²SCAN+rVV10 is typically 20 to 40% too narrow, by our tests, and can be under half the real one."]}, "run_times": {"this_property": ["r²SCAN single point, 2 runs (9 atoms): 11 s (98 k-points) and 17 s (288 k-points) on 4 vCPUs (AMD EPYC).", "r²SCAN single point with band energies, 3 runs (9 atoms, 144 k-points): from 11 s (bands at 9 k-points) to 30 s (bands at 105 k-points) on 4 vCPUs (AMD EPYC), summing to 59 s.", "r²SCAN+SOC single point with band energies, 3 runs (9 atoms, 144 k-points): from 10 s (bands at 10 k-points) to 17 s (bands at 42 k-points) on 16 vCPUs, summing to 39 s.", "r²SCAN+SOC single point with band energies (9 atoms, 144 k-points, bands at 216 k-points): 5.7 min on 4 vCPUs (Intel Xeon).", "BoltzTraP2, band interpolation and Boltzmann transport, 3 runs (9 atoms, 16 bands): from 22 s (140 irreducible k-points) to 61 s (268 irreducible k-points) on 4 vCPUs (Intel Xeon), summing to 2.2 min.", "Together these used 48 vCPU-minutes."]}}